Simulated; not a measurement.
{"formula": "Cs3Ge2Br7", "space_group": "I4/mmm", "property": "orbital make-up of the electronic states", "method": {"name": "r²SCAN+rVV10, with Löwdin's projections of the states", "program": "our DFT code", "known_error": "In our tests on 61 crystals, our DFT code and VASP agreed within 0.05 eV on a centre and 1 point on a share nine times in ten, but another choice of orbitals often changes a share by 10 to 60% of itself, and typically moves a centre by 0.1 eV, or by 0.3 for an early metal's d and 0.7 for a metal's p."}, "notes": ["Our DFT code projects the states on free atoms' orbitals, made orthogonal by Löwdin's method, and our own script averages over energy, so counts and shares are approximate.", "A shell's centre is the mean energy of the middle 80% of its filled states, over all its element's atoms, and its marks are the means around their 10% and 90% points. Its count includes its share of the bonds, so a formally empty shell has one too.", "Energies are from the valence-band top, and states are counted down to −17 eV. A shell may have gaps between its marks, so its centre is a mean and needn't be a level. Weight in a distant band can pull a mark far out, and the centre too.", "The shares of the highest filled and the lowest empty state are means over any states that are degenerate with them. Those within 0.3 eV can differ, since a flatter band nearby can outweigh that state.", "The rest of the states lies in shells that aren't named, such as most elements' outer s, or in no orbital, as between the atoms. Most metals' empty p shells aren't projected on, so their neighbours' counts and shares take in part of that weight.", "The empty d shell of Cs isn't projected on, so the other atoms' shares take in part of that weight.", "These states are calculated without spin–orbit coupling, which would split Br 4p and Cs 5p."], "caution": "The crystal's structure or ground state is in some doubt; see the notes after the results.", "values": {"filled_shells": {"Cs 5p": {"electrons_per_atom": 6.0, "centre_eV": -8.47, "lower_mark_eV": -8.6, "upper_mark_eV": -8.3}, "Ge 4s": {"electrons_per_atom": 1.9, "centre_eV": -7.17, "lower_mark_eV": -10.6, "upper_mark_eV": -1.3}, "Ge 4p": {"electrons_per_atom": 1.7, "centre_eV": null, "lower_mark_eV": null, "upper_mark_eV": -2.5}, "Br 4p": {"electrons_per_atom": 5.5, "centre_eV": -3.02, "lower_mark_eV": -5.0, "upper_mark_eV": -2.1}}, "shares_within_0.3_eV_of_the_valence_band_top_percent": {"Br 4p": 54, "Ge 4s": 32, "Ge 4p": 10, "the rest": 3}, "shares_within_0.3_eV_of_the_conduction_band_bottom_percent": {"Ge 4p": 79, "Br 4p": 7, "Ge 4s": 1, "the rest": 13}, "shares_of_the_highest_filled_state_percent": {"Br 4p": 61, "Ge 4s": 36, "Ge 4p": 1, "the rest": 2}, "shares_of_the_lowest_empty_state_percent": {"Ge 4p": 83, "Br 4p": 2, "the rest": 15}}, "structure": {"cell": {"a": 5.484, "c": 28.688}, "sites": [["Cs", "2a", 0, 0, 0], ["Cs", "4e", 0, 0, 0.1813], ["Ge", "4e", 0, 0, 0.4019], ["Br", "2b", 0, 0, 0.5], ["Br", "4e", 0, 0, 0.3061], ["Br", "8g", 0, 0.5, 0.0951]], "relaxed_in": "r²SCAN+rVV10", "starting_structure": "a calculated one from the Alexandria database"}, "ground_state": {"method": "r²SCAN+rVV10", "program": "our DFT code", "energy_above_hull_meV_per_atom": 9, "magnetic_order": "none"}, "notes_on_the_results": {"notes": ["Part of Ge 4p lies far down, among the s bands, which pull its lower mark down to −15.4 eV, and can pull its centre too, which comes out at −5.59 eV, so neither is given as a value.", "The highest energy at which Cs 5p holds most of the states is −8.27 eV, with no empty range between that and the next filled states.", "The remaining notes are on the crystal's structure and ground state.", "At its size, the gap in r²SCAN+rVV10 is typically 20 to 40% too narrow, by our tests, and can be under half the real one."]}, "run_times": {"this_property": ["Our DFT code, r²SCAN+rVV10 single point with density of states (12 atoms, 5×5×5 k-mesh, 11×11×11 k-mesh for the density of states): 18 s on 16 vCPUs (AMD EPYC)."]}}